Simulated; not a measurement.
{"formula": "Mg2ZnAsN", "space_group": "P4/mmm", "property": "refractive index and optical absorption", "method": {"name": "r²SCAN by independent particles, moved to HSE06's gap, without excitons, local fields, phonons or spin–orbit coupling", "program": "dft", "known_error": "In our tests on 54 crystals with direct gaps over 1.2 eV, it missed the refractive index measured below the gap by 3% on average, while Abbe numbers were about a quarter too high, and absorption near the edge was often only half the measured."}, "caution": "Some of these results are doubtful; see the notes after them.", "structure": {"cell": {"a": 4.254, "c": 4.004}, "sites": [["Mg", "2e", 0, 0.5, 0.5], ["Zn", "1a", 0, 0, 0], ["As", "1c", 0.5, 0.5, 0], ["N", "1b", 0, 0, 0.5]], "relaxed_in": "r²SCAN", "starting_structure": "a calculated one from the Alexandria database"}, "values": {"refractive_index_at_long_wavelengths": 3.28, "electronic_permittivity": 10.8, "refractive_index_at_589_nm": 3.59, "refractive_index_at_589_nm_by_polarisation": {"across c": 3.64, "along c": 3.5}, "birefringence_at_long_wavelengths": 0.242, "birefringence_at_589_nm": 0.135, "abbe_number": null, "onset_of_direct_absorption_at_1_per_μm_eV": 1.03, "onset_above_band_gap_eV": 0.35, "onset_of_direct_absorption_at_10_per_μm_eV": 2.38, "direct_absorption_at_589_nm_per_μm": 8.2, "efficiency_of_an_ideal_solar_cell_0.5_μm_thick_by_direct_absorption_percent": 16.9}, "ground_state": {"method": "r²SCAN", "program": "dft", "energy_above_hull_meV_per_atom": 89, "magnetic_order": "none"}, "notes_on_the_results": {"notes": ["Every transition is moved up by 0.40 eV, which makes the least direct gap 0.79 eV, as in HSE06. The band gap in HSE06 is 0.68 eV, and without phonons nothing is absorbed between the two.", "The transition across r²SCAN's least direct gap, at M, is forbidden or nearly so: its Kane energy 2|p|²/m is under 0.01 eV. The first transition at that point whose mean Kane energy is 1 eV or more lies 0.91 eV higher.", "Some polarisation reaches 1 per μm at 1.02 eV, and at 1.67 eV all of them do, a spread of 0.66 eV. By axis, it is first reached at 1.02 eV across c and 1.67 eV along c.", "Up to 8 eV, the mean ε₂, smoothed by 0.1 eV, has a peak of 19 at 4.2 eV.", "Light of 589 nm lies above the direct gap, so the index there is the real part of a complex one, which we haven't tested and which can change fast with the wavelength. The mean index rises by 0.1672 from 656 to 486 nm, for an Abbe number of 15.5, which doesn't count, since the crystal absorbs at or near those wavelengths.", "Sunlight (AM1.5G) offers 61.1 mA/cm² above the band gap of 0.68 eV, of which a film 500 nm thick on a mirror, with no reflection at its front, absorbs 46.1 by direct transitions. With only the radiative loss of a perfect absorber with that gap, a film's efficiency would be 16.9%. That is as uncertain as the absorption near the edge.", "The shift exceeds the gap that it corrects, so the strength of the absorption near the edge is uncertain.", "The onsets share the error of HSE06's gap. In our tests on 27 semiconductors to which it gave under 1 eV, HSE06 missed the measured gap by 0.2 eV on average.", "The remaining notes are on the crystal's structure and ground state.", "In r²SCAN, a gap as narrow as this crystal's is often half the real one, or less."]}, "run_times": {"this_property": ["HSE06 single point with band energies, 2 runs (5 atoms, 250 k-points): 10 s (bands at 4 k-points) and 13 s (bands at 3 k-points) on 16 vCPUs (AMD EPYC).", "r²SCAN single point with independent-particle optics (5 atoms, 384 k-points, 96-point k-mesh for the optics, 43 bands, k·p interpolation between the k-points): 24 s on 4 vCPUs (AMD EPYC).", "r²SCAN single point with independent-particle optics (5 atoms, 384 k-points, 1 k-point for the optics, 7 empty bands): 8 s on 4 vCPUs (AMD EPYC).", "Together these used 8.3 vCPU-minutes."]}}